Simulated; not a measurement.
{"formula": "Sr2Ir3PtAs4", "space_group": "P-4m2", "property": "plasma frequency and Fermi velocity", "method": {"name": "r²SCAN", "program": "The DFT code and BoltzTraP2 26.3.1", "known_error": "In our tests on 28 metals, its plasma frequencies missed the measured ones by 13% in the median and were mostly too high, most of all in the magnets Fe and FeSn, at 1.7 and 2.6 times the measured."}, "notes": ["BoltzTraP2 interpolated the bands from 13734 irreducible k-points. The sums over the Fermi surface are at 300 K, without spin–orbit coupling. The plasma frequency is Drude's, unscreened. All electrons are taken to have one mean free path λ, which isn't calculated. Correlations that make electrons heavier are left out.", "These are the figures of the magnetic order that is given, and can change much with that order."], "caution": "The crystal's structure or ground state is in some doubt; see the notes after the results.", "values": {"plasma_frequency_eV": 3.24, "rms_fermi_velocity_1e5_m_per_s": 4.14, "resistivity_times_mean_free_path_1e-16_ohm_m2": 20.9, "lowest_plasma_frequency_eV": 1.8, "highest_plasma_frequency_eV": 3.76, "resistivity_times_mean_free_path_along_best_axis_1e-16_ohm_m2": 15.7, "resistivity_times_mean_free_path_along_worst_axis_1e-16_ohm_m2": 62.1}, "structure": {"cell": {"a": 4.4, "c": 9.875}, "sites": [["Sr", "2g", 0, 0.5, 0.2572], ["Ir", "1a", 0, 0, 0], ["Ir", "2g", 0, 0.5, 0.6134], ["Pt", "1b", 0.5, 0.5, 0], ["As", "1c", 0.5, 0.5, 0.5], ["As", "1d", 0, 0, 0.5], ["As", "2g", 0, 0.5, 0.8634]], "relaxed_in": "r²SCAN", "starting_structure": "a calculated one from the Alexandria database"}, "ground_state": {"method": "r²SCAN", "program": "dft", "energy_above_hull_meV_per_atom": 110, "magnetic_order": "antiferromagnetic", "kind_of_order_is_decided_in_this_method": false}, "notes_on_the_results": {"notes": ["The plasma frequency is 3.76 eV in the ab plane and 1.80 along c, with a root mean square of 3.24. On their own k-mesh, these sums have 0.45 states per eV and atom at the Fermi level.", "The resistivity times λ is 15.7 × 10⁻¹⁶ Ω m² in the ab plane and 62.1 along c, with a harmonic mean of 20.9.", "The remaining notes are on the crystal's structure and ground state.", "The magnetic order is undecided, since the lowest states are too close to rank with confidence. DFT often gives a metal weak moments that the real one lacks, so this one's may not be real.", "The moments vanish in a run with spin–orbit coupling, so the magnetic order that is given may exist only without it."]}, "run_times": {"this_property": ["r²SCAN single point with band energies, 68 runs (20 atoms, 256 k-points, spin-polarised): from 46 s (bands at 72 k-points) to 14 min (bands at 430 k-points) on 16 vCPUs, summing to 6.8 h.", "BoltzTraP2, band interpolation and Boltzmann transport, 6 runs (20 atoms, 20 bands): from 3 s (30 irreducible k-points) to 63 s (2,530 irreducible k-points) on 4 vCPUs (AMD EPYC), summing to 95 s.", "BoltzTraP2, band interpolation and Boltzmann transport, 2 runs (20 atoms, 20 bands): 4.1 min (6,831 irreducible k-points) and 17 min (13,734 irreducible k-points) on 32 vCPUs (AMD EPYC).", "Together these used 120 vCPU-hours."]}}